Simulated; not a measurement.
{"formula": "C22H16N2", "space_group": "P-1", "property": "orbital make-up of the electronic states", "method": {"name": "r²SCAN+rVV10, with Löwdin's projections of the states", "program": "our DFT code", "known_error": "In our tests on 61 crystals, our DFT code and VASP agreed within 0.05 eV on a centre and 1 point on a share nine times in ten, but another choice of orbitals often changes a share by 10 to 60% of itself, and typically moves a centre by 0.1 eV, or by 0.3 for an early metal's d and 0.7 for a metal's p."}, "notes": ["Our DFT code projects the states on free atoms' orbitals, made orthogonal by Löwdin's method, and our own script averages over energy, so counts and shares are approximate.", "A shell's centre is the mean energy of the middle 80% of its filled states, over all its element's atoms, and its marks are the means around their 10% and 90% points. Its count includes its share of the bonds, so a formally empty shell has one too.", "What a shell has below the lowest energy that is counted, as in the 2s bands of N, O and F, is left out, so its count can be short.", "Energies are from the valence-band top, and states are counted down to −12 eV. A shell may have gaps between its marks, so its centre is a mean and needn't be a level. Weight in a distant band can pull a mark far out, and the centre too.", "The shares of the highest filled and the lowest empty state are means over any states that are degenerate with them. Those within 0.3 eV can differ, since a flatter band nearby can outweigh that state.", "The rest of the states lies in shells that aren't named, such as most elements' outer s, or in no orbital, as between the atoms.", "The remaining notes are on the crystal's structure and ground state.", "In a crystal of molecules, the gap in r²SCAN+rVV10 was typically 35 to 45% narrower than by G₀W₀ in our tests."], "values": {"filled_shells": {"C 2p": {"electrons_per_atom": 2.9, "centre_eV": -4.59, "lower_mark_eV": -9.5, "upper_mark_eV": -1.0}, "H 1s": {"electrons_per_atom": 0.7, "centre_eV": -6.06, "lower_mark_eV": -9.9, "upper_mark_eV": -3.2}, "N 2p": {"electrons_per_atom": 3.6, "centre_eV": -3.5, "lower_mark_eV": -9.4, "upper_mark_eV": -0.7}}, "shares_within_0.3_eV_of_the_valence_band_top_percent": {"C 2p": 96, "N 2p": 3, "the rest": 1}, "shares_within_0.3_eV_of_the_conduction_band_bottom_percent": {"C 2p": 76, "N 2p": 20, "the rest": 3}, "shares_of_the_highest_filled_state_percent": {"C 2p": 91, "N 2p": 8, "the rest": 1}, "shares_of_the_lowest_empty_state_percent": {"C 2p": 75, "N 2p": 21, "the rest": 3}}, "structure": {"cell": {"a": 5.986, "b": 8.088, "c": 9.213, "alpha": 95.41, "beta": 108.49, "gamma": 107.43}, "sites": [["C", "2i", 0.0046, 0.0476, 0.4443], ["C", "2i", 0.0649, 0.7143, 0.693], ["C", "2i", 0.1186, 0.8232, 0.5901], ["C", "2i", 0.1284, 0.8884, 0.0634], ["C", "2i", 0.1349, 0.1676, 0.9868], ["C", "2i", 0.1809, 0.5899, 0.7245], ["C", "2i", 0.2609, 0.058, 0.0494], ["C", "2i", 0.2585, 0.7751, 0.1246], ["C", "2i", 0.2903, 0.7984, 0.5242], ["C", "2i", 0.37, 0.6787, 0.1767], ["C", "2i", 0.3975, 0.6718, 0.5639], ["H", "2i", 0.0685, 0.2749, 0.2534], ["H", "2i", 0.1117, 0.0305, 0.3719], ["H", "2i", 0.1376, 0.504, 0.8031], ["H", "2i", 0.2401, 0.2984, 0.9777], ["H", "2i", 0.3385, 0.8738, 0.4408], ["H", "2i", 0.4639, 0.1027, 0.0883], ["H", "2i", 0.4683, 0.5946, 0.2298], ["H", "2i", 0.5294, 0.6509, 0.5122], ["N", "2i", 0.3469, 0.5681, 0.6629]], "relaxed_in": "r²SCAN+rVV10", "starting_structure": "a measured one from the Crystallography Open Database"}, "ground_state": {"method": "r²SCAN+rVV10", "program": "our DFT code", "energy_above_hull_meV_per_atom": 296, "magnetic_order": "none"}, "notes_on_the_results": {"notes": ["The remaining notes are on the crystal's structure and ground state.", "Its volume ends 6% smaller than in the measured structure from which it began. The calculation leaves out thermal and zero-point expansion."]}, "run_times": {"this_property": ["Our DFT code, r²SCAN+rVV10 single point with density of states (40 atoms, 60 k-points, 616-point k-mesh for the density of states): 88 s on 16 vCPUs (AMD EPYC)."]}}